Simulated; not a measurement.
{"formula": "NdMg2Pd9", "space_group": "P4/mmm", "property": "vacancy", "of": {"defect": "Mg vacancy", "charge": 0}, "method": {"name": "r²SCAN supercell, relaxed in a fixed cell", "program": "our DFT code", "known_error": "In 25 pure metals the vacancy's energy was 0.3 eV from the measured one on average and up to 1.1 eV off; no alloy or metallic compound was checked, and of magnetic compounds only two oxides, whose O vacancies were 0.3 and 0.9 eV too high."}, "notes": ["It is in a supercell of 96 atoms that repeats every 11.5 Å.", "The 4f electrons of Nd are held in the core, so their moments are left out, and their number can't change beside a vacancy.", "In the compound the chemical potential of Mg is at most its element's, and wherever it is lower, the vacancy costs less by as much.", "The remaining notes are on the crystal's structure and ground state.", "Nd is calculated as trivalent, with its 4f electrons held in the core, so their moment and levels are left out. Its PAW file is pslibrary's, regenerated with an added f projector that was set by agreement with VASP."], "structure": {"cell": {"a": 4.073, "c": 11.723}, "sites": [["Nd", "1a", 0, 0, 0], ["Mg", "2g", 0, 0, 0.3421], ["Pd", "1c", 0.5, 0.5, 0], ["Pd", "2e", 0, 0.5, 0.5], ["Pd", "2h", 0.5, 0.5, 0.3411], ["Pd", "4i", 0, 0.5, 0.1825]], "relaxed_in": "r²SCAN", "starting_structure": "a calculated one from the Alexandria database"}, "values": {"formation_energy_with_its_atom_put_in_its_element_eV": 3.14, "the_same_with_no_atom_moved_eV": 3.21, "element_as": "hcp Mg (space group P6_3/mmc)", "change_of_net_moment_without_4f_moments_muB": 0.0}, "ground_state": {"method": "r²SCAN", "program": "our DFT code", "energy_above_hull_meV_per_atom": 25, "magnetic_order_without_4f_moments": "none"}, "repeats": [{"of": "a vacancy", "report": ["Vacancy of Mg, by VASP in r²SCAN, with the atoms where our DFT code left them: 3.13 eV, against hcp Mg (space group P6_3/mmc). VASP was run without spin, since the first relaxation ended with no moment, so it doesn't check the moment.", "It ran on the relaxation's k-points, where it gave 3.13 eV, and takes the first calculation's correction for finer ones. Its own bands weren't checked for crowding by electrons or holes.", "The repeat keeps the first calculation's atoms and supercell, so it doesn't show whether a lower form was missed, or test the supercell's size.", "The f projector that our DFT code uses for Nd was set by agreement with VASP, so the two codes aren't wholly independent here."]}], "notes_on_the_results": {"notes": ["Relaxing moves the nearest atoms: 12 Pd by between 0.08 Å inwards and 0.03 Å outwards.", "A learned potential (PET-OMat) gave DFT its first guess, and found no other low minimum by pushing the atoms around this vacancy."]}, "run_times": {"this_property": ["The learned potential PET-OMat, relaxations of a supercell with a vacancy (95 atoms, 1 defect position): 44 s on 16 vCPUs (AMD EPYC).", "Our DFT code, r²SCAN relaxation in a fixed cell, 2 runs (3×3×3 k-mesh): 70 s (95 atoms, 3 steps) and 95 s (96 atoms, 4 steps) on 16 vCPUs (AMD EPYC).", "Our DFT code, r²SCAN single point, 5 runs: from 11 s (12 atoms, 1,000 k-points) to 5.9 min (95 atoms, 5×5×5 k-mesh) on 16 vCPUs, summing to 12 min.", "Our DFT code, r²SCAN single point (12 atoms, 216 k-points): 12 s on 4 vCPUs (Intel Xeon).", "Together these used 4.1 vCPU-hours.", "Its runs, timed or not, include those on the perfect crystal, but not any shared ones behind its element's energy."]}}